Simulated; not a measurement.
{"series": "cyclo[CH(SiH)CHCHCHCH]*, on the clean faces of conductors", "what_changes": "the face", "about": "These values are gathered from the members' own records, and the series may have further members that aren't given here. A pair of members is compared in the methods that have both. The methods disagree on it if two put it in opposite orders, each by more than any stated margin, and it's otherwise too close to tell if one is within that margin. Signs are counted likewise. A percentage is null where the mean size is within the margin. Agreement between methods doesn't show that they're right.", "quantities": [{"quantity": "the energy of SiH4(g) + 5 CH4(g) → cyclo[CH(SiH)CHCHCHCH]* + 9 H2(g), in eV", "methods_and_checks": ["Plane-wave PAW DFT. rev-vdW-DF2 made the structures and vibrations, from starts that learned potentials proposed, and r²SCAN+rVV10, optB88-vdW and RPBE are single points on those structures. optB88-vdW is close kin to rev-vdW-DF2, so their agreement shows little, and RPBE has no dispersion, so it binds large fragments too weakly. A star marks what is adsorbed. Each fragment is alone in its cell on a clean face, where a film that grows is crowded and rough. Energies are electronic, with no zero-point energy unless they say so. Against 9 binding energies of H, O and small molecules on Ru, Rh and Ir, derived from measurements, the mean absolute error was 0.33 eV (29% of the mean size) in rev-vdW-DF2, 0.49 (43%) in r²SCAN+rVV10, 0.33 (29%) in optB88-vdW and 0.29 (25%) in RPBE. In rev-vdW-DF2, all of them were too strong. RPBE's error is mostly that of NH₃ and two alkanes, which it binds too weakly or not at all. In rev-vdW-DF2, 7 differences between them of over 0.2 eV (0.61 on average) were 25% off, and 100% had the right sign. So rev-vdW-DF2 missed our pass mark (0.2 eV and 25%, with differences under 50% off and 85% right in sign). Trends between faces are barely tested. No measured case had a halogen, a precursor or a large ligand, or was on Mo or a compound."], "members": [{"member": "C49-TiSi₂(021)", "rev-vdW-DF2": 4.6, "r²SCAN+rVV10": 5.15, "optB88-vdW": 4.69, "RPBE": 6.42}, {"member": "C54-TiSi₂(111)", "rev-vdW-DF2": 5.24, "r²SCAN+rVV10": 6.04, "optB88-vdW": 5.27, "RPBE": 6.76}, {"member": "C54-TiSi₂(131)", "note": "In DFT 1 of its 5 starts didn't stay whole, and the lowest of those became (Cp)* + SiH*, so this minimum may be a high and short-lived one, whose energy is no guide to how strongly the face binds it.", "rev-vdW-DF2": 3.88, "r²SCAN+rVV10": 4.51, "optB88-vdW": 3.98, "RPBE": 5.68}, {"member": "CoSi(100)", "rev-vdW-DF2": 3.93, "r²SCAN+rVV10": 4.45, "optB88-vdW": 4.2, "RPBE": 6.06}, {"member": "CoSi₂(110)", "rev-vdW-DF2": 4.47, "r²SCAN+rVV10": 4.92, "optB88-vdW": 4.64, "RPBE": 6.56}, {"member": "CoSi₂(111)", "rev-vdW-DF2": 4.73, "r²SCAN+rVV10": 5.27, "optB88-vdW": 4.79, "RPBE": 6.33}, {"member": "CsCl-type RuSi(110)", "rev-vdW-DF2": 4.09, "r²SCAN+rVV10": 4.79, "optB88-vdW": 4.35, "RPBE": 6.27}, {"member": "HfSi(210)", "rev-vdW-DF2": 4.64, "r²SCAN+rVV10": 5.38, "optB88-vdW": 4.67, "RPBE": 6.43}, {"member": "IrSi(011)", "rev-vdW-DF2": 3.55, "r²SCAN+rVV10": 3.97, "optB88-vdW": 3.78, "RPBE": 5.64}, {"member": "Mo₃Si(110)", "note": "In DFT 2 of its 5 starts didn't stay whole, and the lowest of those became cyclo[CH(Si)CHCHCHCH]* + H*, so this minimum may be a high and short-lived one, whose energy is no guide to how strongly the face binds it.", "rev-vdW-DF2": 4.7, "r²SCAN+rVV10": 5.41, "optB88-vdW": 4.77, "RPBE": 6.07}, {"member": "Mo₅Si₃(110)", "rev-vdW-DF2": 4.38, "r²SCAN+rVV10": 5.05, "optB88-vdW": 4.43, "RPBE": 6.12}, {"member": "NbSi₂(10-12)", "rev-vdW-DF2": 4.42, "r²SCAN+rVV10": 5.19, "optB88-vdW": 4.63, "RPBE": 6.33}, {"member": "NiSi(010)", "rev-vdW-DF2": 3.58, "r²SCAN+rVV10": 3.94, "optB88-vdW": 3.71, "RPBE": 5.6}, {"member": "NiSi(111)", "rev-vdW-DF2": 4.2, "r²SCAN+rVV10": 4.69, "optB88-vdW": 4.37, "RPBE": 6.22}, {"member": "NiSi₂(111)", "rev-vdW-DF2": 4.82, "r²SCAN+rVV10": 5.42, "optB88-vdW": 4.84, "RPBE": 6.53}, {"member": "ScSi(010)", "rev-vdW-DF2": 4.47, "r²SCAN+rVV10": 5.23, "optB88-vdW": 4.43, "RPBE": 6.27}, {"member": "TaSi₂(10-12)", "rev-vdW-DF2": 4.35, "r²SCAN+rVV10": 5.07, "optB88-vdW": 4.56, "RPBE": 6.27}, {"member": "TiSi(210)", "rev-vdW-DF2": 4.81, "r²SCAN+rVV10": 5.62, "optB88-vdW": 4.84, "RPBE": 6.62}, {"member": "Ti₅Si₃(0001)", "note": "It has no spin in r²SCAN+rVV10, which would make the slab a stronger magnet. Its energy includes rev-vdW-DF2's change with spin less the clean slab's, of -0.03 eV. It had the program's warning on its electronic state: unconfirmed state. In DFT 1 of its 6 starts didn't stay whole, and the lowest of those became (Cp)* + SiH*, so this minimum may be a high and short-lived one, whose energy is no guide to how strongly the face binds it.", "rev-vdW-DF2": 3.94, "r²SCAN+rVV10": 4.66, "optB88-vdW": 4.15, "RPBE": 6.22}, {"member": "ZrSi₂(021)", "rev-vdW-DF2": 4.69, "r²SCAN+rVV10": 5.32, "optB88-vdW": 4.8, "RPBE": 6.54}, {"member": "hexagonal MoSi₂(10-11)", "rev-vdW-DF2": 4.19, "r²SCAN+rVV10": 4.75, "optB88-vdW": 4.33, "RPBE": 6.01}, {"member": "tetragonal MoSi₂(110)", "rev-vdW-DF2": 4.03, "r²SCAN+rVV10": 4.79, "optB88-vdW": 4.23, "RPBE": 6.24}, {"member": "tetragonal MoSi₂(112)", "note": "It moves an atom of the slab by 0.77 Å, so it doesn't simply lie on the face as that was cut.", "rev-vdW-DF2": 4.41, "r²SCAN+rVV10": 5.16, "optB88-vdW": 4.48, "RPBE": 6.36}, {"member": "δ-Ni₂Si(100)", "rev-vdW-DF2": 3.39, "r²SCAN+rVV10": 3.83, "optB88-vdW": 3.7, "RPBE": 5.4}], "agreement": {"margin": 0.05, "all methods but RPBE": {"on_each_member's_sign": {"agree": 24, "disagree": 0}, "on_each_pair's_order": {"agree": 229, "disagree": 12, "too_close_to_tell": 35}}, "all methods": {"on_each_member's_sign": {"agree": 24, "disagree": 0}, "on_each_pair's_order": {"agree": 194, "disagree": 39, "too_close_to_tell": 43}}, "r²SCAN+rVV10 against rev-vdW-DF2": {"on_each_member's_sign": {"agree": 24, "disagree": 0}, "on_each_pair's_order": {"agree": 242, "disagree": 7, "too_close_to_tell": 27}, "mean_difference": 0.629, "mean_absolute_difference_as_percent_of_the_mean_size": 14.6, "mean_absolute_difference_in_changes_between_members_as_percent_of_their_mean_size": 29.7}, "optB88-vdW against rev-vdW-DF2": {"on_each_member's_sign": {"agree": 24, "disagree": 0}, "on_each_pair's_order": {"agree": 244, "disagree": 2, "too_close_to_tell": 30}, "mean_difference": 0.13, "mean_absolute_difference_as_percent_of_the_mean_size": 3.1, "mean_absolute_difference_in_changes_between_members_as_percent_of_their_mean_size": 20.9}, "RPBE against rev-vdW-DF2": {"on_each_member's_sign": {"agree": 24, "disagree": 0}, "on_each_pair's_order": {"agree": 211, "disagree": 24, "too_close_to_tell": 41}, "mean_difference": 1.89, "mean_absolute_difference_as_percent_of_the_mean_size": 43.9, "mean_absolute_difference_in_changes_between_members_as_percent_of_their_mean_size": 48.6}}}]}